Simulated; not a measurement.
{"reaction": "InMe3(thf) → InMe3 + THF", "what": "Loss of thf from trimethyl(tetrahydrofuran)indium as a neutral molecule, in the gas", "ligands": {"Me": "methyl", "thf": "tetrahydrofuran"}, "about": "Each species is calculated as one uncharged molecule in vacuum, in its lowest form found, whatever its form in a real solid, liquid or vapour. Molecules are chosen to fill series, and some have never been made.", "series": ["Loss of thf from MMe3(thf) as a neutral molecule, in the gas", "Loss of L from InMe3L as a neutral molecule, in the gas", "Loss of thf from In(thf)Z3 as a neutral molecule, in the gas"], "method": {"program": "The DFT code, in Gaussian basis sets, with all electrons and scalar relativity (X2C).", "structures": "Shapes, conformers and spins were searched with the learned potential OrbMol-v2. The lowest few of each spin were then relaxed in PBE0-D3(BJ), which also gave the harmonic vibrations. That used x2c-TZVPPall on C and H, and the energies' basis on other atoms.", "energies": "Single points on those structures, each with a search for lower electronic states, in x2c-TZVPPall (quadruple zeta from K on) with added diffuse functions, and with no counterpoise correction. Open shells are unrestricted, and so is a singlet where that lowers it. Each species has the spin that is lowest in ωB97M-V, which is the main method. ωB97M(2) is a double hybrid.", "CCSD(T)": "On restricted Hartree–Fock orbitals, in x2c-TZVPPall, plus MP2's change on going to x2c-QZVPPall with added diffuse functions. Hf to Hg instead have cc-pwCVTZ-PP and cc-pwCVQZ-PP, with core potentials. The valence is correlated, with any shells just under it, and the rest is frozen. It isn't extrapolated to a complete basis.", "thermal_terms": "An ideal gas at 1 bar, of rigid rotors with PBE0-D3(BJ)'s unscaled harmonic vibrations. The entropy of modes under about 100 cm⁻¹ is damped by Grimme's formula. Only one conformer counts, so entropies and free energies of floppy molecules are rough. All the methods share these terms, and the spin–orbit shift.", "charges_and_bond_orders": "Intrinsic charges and spin populations come from the DFT code's own form of intrinsic atomic orbitals, and bond orders are Wiberg–Mayer indices in similar orbitals.", "spin_orbit_coupling": "Its shift is that of self-consistent two-component PBE0, in a triple-zeta basis with spin–orbit core potentials on heavy atoms. A light degenerate radical has its first-order lowering instead, and a free F, Cl or Br atom has its hydride's shift plus that lowering (an atom's from the DFT code's built-in PBE atom)."}, "check_against_measurements": "On 25 measured binding enthalpies of neutral ligands (mostly CO on transition metals, and amines and ethers on group 13), ωB97M-V is off by a mean of 13 kJ/mol (12%), and misses the marks that were set beforehand. Its changes between like molecules are 52% off, and 23 of the 27 clear ones have the right sign. The other methods' mean errors are PBE0-D3(BJ) 14% (a miss), r²SCAN-D4 17% (a miss), ωB97M(2) 27% (a miss), CCSD(T) 9.9% on 18. CCSD(T)'s leaves out 2 cases with a free Cu atom or opposed spins, withheld by a rule made after this check showed that such values can be far off.", "check_of_the_search": "Of 139 random reactions that were searched again, with 2.5 times the effort and other random starts, 0 of 263 species and 2 of 32 saddles came out over 4 kJ/mol lower. The largest fall in a barrier was 41 kJ/mol (13%). The reaction enthalpies moved by a mean of 0.1 kJ/mol (0.04%). That leaves out 1 whose repeat hadn't ended.", "products_less_reactants": {"enthalpy_at_298_K_kJ_per_mol": {"ωB97M-V": 58.0, "PBE0-D3(BJ)": 51.0, "r²SCAN-D4": 55.7, "ωB97M(2)": 58.3, "CCSD(T)": 60.0}, "agreement": "The 5 values agree on its sign. They span 9 kJ/mol, or 16% of ωB97M-V's.", "its_parts_kJ_per_mol": {"ωB97M-V electronic energy": 64.7, "spin–orbit shift": -0.2, "PBE0-D3(BJ) zero-point energy": -5.8, "heating to 298 K": -0.7}, "PBE0-D3(BJ)_entropy_at_298_K_J_per_mol_K": 157, "ωB97M-V_Gibbs_energy_at_1_bar_kJ_per_mol": {"298 K": 11, "500 K": -22, "700 K": -54}, "D3(BJ)_dispersion's_part_of_PBE0's_value_kJ_per_mol": 18.9}, "the_broken_bond_in_PBE0-D3(BJ)": {"ligand": "thf", "distances_Å": {"In–O": 2.424}, "bond_order": 0.23, "relaxed_force_constant_N_per_m": 41, "ligand's_intrinsic_charge_e": 0.14, "ligand's_Bader_charge_e": 0.03, "electronic_energy_to_part_the_unrelaxed_fragments_kJ_per_mol": 63, "their_relaxation_afterwards_kJ_per_mol": {"the rest": -4, "the ligand": -2}}, "ceilings_on_the_rate": {"method": "A rough ceiling, as no path was searched: the equilibrium constant, times the rate at which the two products would rejoin if every collision of hard spheres 5 Å across did so, and at most kT/h. A barrier to rejoining, a change of spin or the need to line up makes the real rate lower, perhaps by powers of ten. It's the forward rate alone, in the high-pressure limit, so a small molecule at a reactor's pressure can be far slower, and a surface far faster. The rates aren't checked against measurements, and an error of 10 kJ/mol changes one 8-fold at 300 °C. The methods share their entropies, whose error can be tenfold too, and isn't in the spread.", "200 °C": {"log10_of_the_rate_per_s": {"ωB97M-V": 11.7, "PBE0-D3(BJ)": 12.5, "r²SCAN-D4": 11.9, "ωB97M(2)": 11.6, "CCSD(T)": 11.5}, "spread_across_methods_in_powers_of_ten": 1.0, "in_ωB97M-V": {"set_by": "the products' parting", "ΔH_kJ_per_mol": 55, "log10_of_the_prefactor_of_exp(−ΔH/RT)_per_s": 17.8}}, "300 °C": {"log10_of_the_rate_per_s": {"ωB97M-V": 12.8, "PBE0-D3(BJ)": 13.1, "r²SCAN-D4": 13.0, "ωB97M(2)": 12.8, "CCSD(T)": 12.6}, "spread_across_methods_in_powers_of_ten": 0.5, "at the cap that kT/h sets": ["PBE0-D3(BJ)"], "in_ωB97M-V": {"set_by": "the products' parting", "ΔH_kJ_per_mol": 54, "log10_of_the_prefactor_of_exp(−ΔH/RT)_per_s": 17.7}}, "400 °C": "In every method it's at the cap that kT/h sets, 10^13.1 per s, so the energies don't limit it."}, "species": [{"species": "InMe3(thf)", "name": "trimethyl(tetrahydrofuran)indium", "formula": "C7H17InO", "spin": "singlet", "starts_relaxed": {"by the learned potential": 40, "by DFT, until clearly higher": 3}, "in_PBE0-D3(BJ)": {"bonds_to_the_centre": [{"ligand": "Me", "count": 3, "distances_Å": {"In–C": 2.171}, "bond_order": 0.83, "relaxed_force_constant_N_per_m": 182, "ligand's_intrinsic_charge_e": -0.36}, {"ligand": "thf", "count": 1, "distances_Å": {"In–O": 2.424}, "bond_order": 0.23, "relaxed_force_constant_N_per_m": 41, "ligand's_intrinsic_charge_e": 0.14}], "angles_degrees": {"C–In–C": [118, 119, 121], "C–In–O": [94, 95]}, "centre's_charge_e": {"intrinsic": 0.95, "Bader": 1.3}, "dipole_moment_D": 3.65, "highest_filled_level_eV": -6.49, "orbital_gap_eV": 6.1, "zero_point_energy_kJ_per_mol": 589.5, "entropy_at_298_K_J_per_mol_K": 519, "strongest_harmonic_infrared_bands_[cm⁻¹,km/mol]": [[496, 92], [698, 109], [945, 75], [3042, 74], [3133, 79]], "atoms_Å": "In 0.000 0.000 0.000; C 0.536 2.038 -0.521; H 0.138 2.301 -1.503; H 1.622 2.139 -0.566; H 0.147 2.757 0.202; C 0.670 -1.669 -1.216; H 0.259 -1.591 -2.225; H 0.356 -2.629 -0.802; H 1.759 -1.664 -1.303; C -1.631 -0.303 1.415; H -2.567 0.073 0.997; H -1.771 -1.359 1.652; H -1.449 0.241 2.344; C 1.293 -0.172 3.969; C 1.223 -1.606 3.427; C 2.048 -1.526 2.159; O 1.771 -0.227 1.640; C 1.722 0.666 2.757; H 0.332 0.152 4.365; H 2.027 -0.087 4.771; H 1.607 -2.345 4.130; H 0.195 -1.870 3.179; H 1.781 -2.252 1.393; H 3.121 -1.606 2.367; H 2.715 1.102 2.897; H 1.025 1.464 2.505"}}, {"species": "InMe3", "name": "trimethylindium (TMIn)", "formula": "C3H9In", "spin": "singlet", "starts_relaxed": {"by the learned potential": 16, "by DFT, until clearly higher": 1}, "in_PBE0-D3(BJ)": {"bonds_to_the_centre": [{"ligand": "Me", "count": 3, "distances_Å": {"In–C": 2.163}, "bond_order": 0.84, "relaxed_force_constant_N_per_m": 185, "ligand's_intrinsic_charge_e": -0.34}], "angles_degrees": {"C–In–C": [119, 120, 121]}, "centre's_charge_e": {"intrinsic": 1.01, "Bader": 1.24}, "dipole_moment_D": 0.01, "highest_filled_level_eV": -7.01, "orbital_gap_eV": 6.14, "zero_point_energy_kJ_per_mol": 276.3, "entropy_at_298_K_J_per_mol_K": 379, "strongest_harmonic_infrared_bands_[cm⁻¹,km/mol]": [[504, 98], [710, 58], [732, 129], [3048, 50], [3151, 37]], "atoms_Å": "In 0.000 0.000 0.000; C -2.082 -0.588 -0.001; H -2.201 -1.500 0.588; H -2.418 -0.807 -1.016; H -2.722 0.183 0.427; C 0.680 1.683 1.179; H -0.148 2.204 1.658; H 1.224 2.389 0.549; H 1.369 1.337 1.953; C 1.444 -1.121 -1.160; H 2.089 -1.691 -0.488; H 0.962 -1.818 -1.846; H 2.083 -0.446 -1.732"}}, {"species": "THF", "name": "tetrahydrofuran", "formula": "C4H8O", "smiles": "C1CCOC1", "spin": "singlet"}], "run_times": ["search over shapes, conformers and spins, with the learned potential OrbMol-v2, 3 runs (13 to 26 atoms): 16 to 246 s each on 4 vCPUs (AMD EPYC).", "PBE0-D3(BJ) relaxations and vibrations, in the DFT code (26 atoms): 293 s on 16 vCPUs (AMD EPYC).", "single points in four functionals, with PBE0's charges and bond orders, in the DFT code (26 atoms): 120 s on 16 vCPUs (AMD EPYC).", "PBE0-D3(BJ) relaxations and vibrations, in the DFT code, 2 runs (13 atoms): 22 to 58 s each on 4 vCPUs (AMD EPYC).", "single points in four functionals, with PBE0's charges and bond orders, in the DFT code, 2 runs (13 atoms): 46 to 92 s each on 4 vCPUs (AMD EPYC).", "PBE0 single points without and with spin–orbit coupling, in the DFT code (26 atoms): 23 s on 8 vCPUs (AMD EPYC).", "CCSD(T) in a triple-zeta basis, and MP2 in a quadruple-zeta one, in the DFT code (26 atoms): 26 s on one H200.", "PBE0 single points without and with spin–orbit coupling, in the DFT code, 2 runs (13 atoms): 5 s each on 4 vCPUs (AMD EPYC).", "CCSD(T) in a triple-zeta basis, and MP2 in a quadruple-zeta one, in the DFT code, 2 runs (13 atoms): 18 to 23 s each on 16 vCPUs (AMD EPYC).", "PBE0-D3(BJ) single points of the two unrelaxed fragments, in the DFT code (13 atoms): 9 s on 8 vCPUs (AMD EPYC)."]}